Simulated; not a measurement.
{"fragment": "CH3CNCH3", "formula": "C3H6N", "face": "θ-CuAl₂(001)", "about": "Part of a network of reactions for the thermal atomic layer deposition of CuAl2 on itself. The slab was cut from the crystal at rev-vdW-DF2's lattice (a = 6.044, c = 4.870 Å), and is 7.1 Å thick, with its lowest 55% of atoms held and Al outermost. In rev-vdW-DF2 it had the lowest surface energy of 29 endings of 9 low-index faces that aren't polar, each in its smallest cell, at chemical potentials midway between those of the film's equilibria with its two neighbouring solids. In rev-vdW-DF2's tests of this slab with Cl, CO and an adatom, a finer k-mesh than the energies' moved an energy of adsorption by up to 0.07 eV (5.8%), a wider cell (where the site was the same) by 0.02 eV (1.8%), and more held layers by 0.10 eV (8.0%), where the percentages are of those energies' mean size. The film is taken to be this form of the crystal, though it may grow in another, or be amorphous.", "method": "Plane-wave PAW DFT. rev-vdW-DF2 made the structures and vibrations, from starts that learned potentials proposed, and r²SCAN+rVV10, optB88-vdW and RPBE are single points on those structures. optB88-vdW is close kin to rev-vdW-DF2, so their agreement shows little, and RPBE has no dispersion, so it binds large fragments too weakly. A star marks what is adsorbed. Each fragment is alone in its cell on a clean face, where a film that grows is crowded and rough. Energies are electronic, with no zero-point energy unless they say so. The slab is Al64Cu24, with its lowest 48 atoms held, in a cell of 1.46 nm² by 25 Å, with a dipole correction. Its k-mesh is 3×3 for structures and 3×3 for energies, which are extrapolated from a Gaussian smearing of 0.2 eV. Each energy had a search for lower electronic states. rev-vdW-DF2's also tested for a magnet, and the other methods have spin only where it found one. Free molecules and solids were relaxed in rev-vdW-DF2 too, in cells and meshes of their own, and each method has one cutoff for them and the slab. Atoms count as bonded within 1.22 times the sum of their covalent radii plus 0.1 Å, and hollows of different stacking aren't told apart. Wavenumbers are with the slab held still, so by the reduced mass the stretch of a bond to one of its atoms is too low, by up to about half where that atom is much the lighter.", "search": "The learned potential PET-MAD relaxed 112 starts, which were made by docking it at random sites. It then tried 64 changes to the lowest. Another learned potential relaxed 144 more starts. DFT relaxed 3 of the proposed structures.", "known_errors": ["Against 9 binding energies of H, O and small molecules on Ru, Rh and Ir, derived from measurements, the mean absolute error was 0.33 eV (29% of the mean size) in rev-vdW-DF2, 0.49 (43%) in r²SCAN+rVV10, 0.33 (29%) in optB88-vdW and 0.29 (25%) in RPBE. In rev-vdW-DF2, all of them were too strong. RPBE's error is mostly that of NH₃ and two alkanes, which it binds too weakly or not at all. In rev-vdW-DF2, 7 differences between them of over 0.2 eV (0.61 on average) were 25% off, and 100% had the right sign. So rev-vdW-DF2 missed our pass mark (0.2 eV and 25%, with differences under 50% off and 85% right in sign). Trends between faces are barely tested. No measured case had a halogen, a precursor or a large ligand, or was on Mo or a compound.", "A random 75 early fragments were searched again, about three times as hard and from another seed. In rev-vdW-DF2 that found a state over 0.1 eV lower (3% of a mean formation energy) in 6 of them, by at most 0.8 eV. The larger ones among them had had about 50 to 65 starts on PET-MAD, where later ones have 112."], "formation_energy_eV": {"reaction": "3 CH4(g) + NH3(g) → CH3CNCH3* + 4.5 H2(g)", "rev-vdW-DF2": 2.17, "r²SCAN+rVV10": 2.54, "optB88-vdW": 2.02, "RPBE": 3.38, "range": "1.36 eV, 54% of their mean size (0.52 eV without RPBE)", "signs": "agree"}, "in_rev-vdW-DF2": {"bonded": "C to 2 Al; N to 1 Al", "bonds_to_the_slab_Å": {"C5–Al(s)": [2.05, 2.1], "N6–Al(s)": [1.87]}, "own_bonds_Å": {"C1–C5": 1.52, "C5–N6": 1.42, "N6–C7": 1.45}, "bader_charge_e": -1.77, "bader_charges_e": {"C1": 0.02, "C5": -0.76, "N6": -1.33, "C7": 0.33}, "work_function_eV": {"clean": 4.06, "with_it": 3.89}, "largest_move_of_a_slab_atom_Å": 0.3, "poses_and_their_eV_above_it_on_the_structures_mesh": [["C to 2 Al; N to 1 Al", 0.0], ["C to 1 Al; N to 1 Al", 0.2], ["C to 2 Al; N to 1 Al", 0.23]], "structure_Å": "C1 0.00 0.00 2.72; H2 0.82 0.67 2.40; H3 0.45 -0.80 3.34; H4 -0.66 0.59 3.37; C5 -0.71 -0.59 1.50; N6 -1.76 -1.51 1.77; C7 -2.57 -1.29 2.95; H8 -1.98 -1.36 3.88; H9 -3.37 -2.05 3.00; H10 -3.05 -0.29 2.93; Al(s) 0.50 -1.32 0.02; Al(s) -1.56 0.77 0.15; Al(s) -2.45 -2.41 0.27"}, "run_times": ["a search for a fragment's poses with the learned potential PET-MAD (98 atoms): 579 s on 16 vCPUs (AMD EPYC).", "relaxations with a learned potential, and not DFT (98 atoms): 25 s on one shared H100.", "rev-vdW-DF2 relaxation of a slab, 4 runs (88 to 98 atoms): 45 to 335 s each on 16 vCPUs (AMD EPYC).", "rev-vdW-DF2 single point on a slab, with a search for lower electronic states, 3 runs (88 to 98 atoms): 29 to 341 s each on 16 vCPUs (AMD EPYC).", "r²SCAN+rVV10 single point on a slab, with a search for lower electronic states, 2 runs (88 to 98 atoms): 112 to 241 s each on 16 vCPUs (AMD EPYC).", "optB88-vdW single point on a slab, with a search for lower electronic states, 2 runs (88 to 98 atoms): 32 to 78 s each on 16 vCPUs (AMD EPYC).", "RPBE single point on a slab, with a search for lower electronic states, 2 runs (88 to 98 atoms): 34 to 58 s each on 16 vCPUs (AMD EPYC).", "rev-vdW-DF2 force constants of an adsorbate by finite differences in the DFT code, 2 runs (98 atoms): 888 to 912 s each on 16 vCPUs (AMD EPYC)."]}